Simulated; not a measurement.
{"formula": "Ca(OH)Br", "space_group": "P6_3mc", "property": "Bader charges", "method": {"name": "r²SCAN, with Bader's analysis of the density", "program": "our DFT code", "known_error": "In our tests on over 100 crystals, our DFT code's and VASP's mean charges of an element differed by 0.01 e in the median, and by about 0.3 e at most, in perchlorates, where our DFT code's match a calculation with all the electrons."}, "notes": ["A Bader charge is not an oxidation state: in a salt it's usually smaller, and in an alloy it also counts how the atoms share the space.", "Our own script averages the atoms' charges, and gives any maximum of the density on a bond between two like atoms of a non-metal or metalloid to those atoms.", "The remaining notes are on the crystal's structure and ground state.", "The gap in r²SCAN is typically 20 to 30% too narrow, by our tests."], "values": {"mean_charges_e": {"Ca": 1.61, "O": -1.38, "H": 0.57, "Br": -0.79}, "mean_basin_volumes_Å3": {"Ca": 13.0, "O": 18.3, "H": 2.4, "Br": 35.6}}, "structure": {"cell": {"a": 3.928, "c": 10.375}, "sites": [["Ca", "2b", "1/3", "2/3", 0], ["O", "2a", 0, 0, 0.0596], ["H", "2a", 0, 0, 0.1529], ["Br", "2b", "1/3", "2/3", 0.3094]], "relaxed_in": "r²SCAN", "starting_structure": "a calculated one from the Open Quantum Materials Database"}, "ground_state": {"method": "r²SCAN", "program": "our DFT code", "energy_above_hull_meV_per_atom": 0, "magnetic_order": "none"}, "run_times": {"this_property": ["Our DFT code, r²SCAN single point with Bader charges (8 atoms, 400 k-points): 5 s on 4 vCPUs (AMD EPYC)."]}}